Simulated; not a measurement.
{"formula": "Ti3V2As3", "space_group": "P6_3/mcm", "property": "plasma frequency and Fermi velocity", "method": {"name": "r²SCAN", "program": "The DFT code and BoltzTraP2 26.3.1", "known_error": "In our tests on 28 metals, its plasma frequencies missed the measured ones by 13% in the median and were mostly too high, most of all in the magnets Fe and FeSn, at 1.7 and 2.6 times the measured."}, "notes": ["BoltzTraP2 interpolated the bands from 504 irreducible k-points. The sums over the Fermi surface are at 300 K, without spin–orbit coupling. The plasma frequency is Drude's, unscreened. All electrons are taken to have one mean free path λ, which isn't calculated. Correlations that make electrons heavier are left out.", "These are the figures of the magnetic order that is given, and can change much with that order."], "caution": "The crystal's structure or ground state is in some doubt; see the notes after the results.", "values": {"plasma_frequency_eV": 2.54, "rms_fermi_velocity_1e5_m_per_s": 2.41, "resistivity_times_mean_free_path_1e-16_ohm_m2": 20.4, "lowest_plasma_frequency_eV": 2.15, "highest_plasma_frequency_eV": 3.17, "resistivity_times_mean_free_path_along_best_axis_1e-16_ohm_m2": 13.5, "resistivity_times_mean_free_path_along_worst_axis_1e-16_ohm_m2": 27.4, "spin_polarisation_of_current_percent": -2}, "structure": {"cell": {"a": 7.397, "c": 5.046}, "sites": [["Ti", "6g", 0.258, 0, 0.25], ["V", "4d", "1/3", "2/3", 0], ["As", "6g", 0.6145, 0, 0.25]], "relaxed_in": "r²SCAN", "starting_structure": "a calculated one from the Alexandria database"}, "ground_state": {"method": "r²SCAN", "program": "dft", "energy_above_hull_meV_per_atom": 111, "magnetic_order": "ferrimagnetic", "kind_of_order_is_decided_in_this_method": false}, "notes_on_the_results": {"notes": ["The plasma frequency is 2.15 eV in the ab plane and 3.17 along c, with a root mean square of 2.54.", "The resistivity times λ is 27.4 × 10⁻¹⁶ Ω m² in the ab plane and 13.5 along c, with a harmonic mean of 20.4.", "The mean plasma frequency is 1.78 eV for the majority spin and 1.81 eV for the minority spin, which add in squares. In these sums the two spins have 0.31 and 0.32 states per eV and atom, with root-mean-square velocities of 2.41 and 2.41 × 10⁵ m/s. With one relaxation time, the current's spin polarisation is 2%, in favour of the minority spin.", "The remaining notes are on the crystal's structure and ground state.", "The magnetic order is undecided, since the lowest states are too close to rank with confidence. DFT often gives a metal weak moments that the real one lacks, so this one's may not be real."]}, "run_times": {"this_property": ["r²SCAN single point with band energies, 7 runs (16 atoms, 490 k-points, spin-polarised): from 14 s (bands at 40 k-points) to 89 s (bands at 320 k-points) on 16 vCPUs, summing to 6.0 min.", "BoltzTraP2, band interpolation and Boltzmann transport, 4 runs (16 atoms): from 5 s (19 bands, 40 irreducible k-points) to 7 s (21 bands, 504 irreducible k-points) on 4 vCPUs (AMD EPYC), summing to 23 s.", "Together these used 97 vCPU-minutes."]}}